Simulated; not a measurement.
{"formula": "Rb2CdSbH", "space_group": "P2_1/m", "property": "band gap", "method": {"name": "HSE06, without phonons or spin–orbit coupling, but for the values that name the coupling", "program": "dft", "known_error": "In our tests on 150 semiconductors to which it gave 1 to 4 eV, HSE06 missed the measured gap by 0.3 eV on average, and was up to about 1 eV too narrow in ionic ones."}, "notes": ["HSE06's band edges were sought on its k-mesh, at points where the ground state's bands lie at or near their edges, and where its own levels pointed to a narrower gap. So a place that symmetry doesn't fix is usually taken from those bands, and is only rough.", "The change that spin–orbit coupling makes to the gap is from HSE06 made self-consistent with it.", "Coordinates of k are in the reciprocal axes of the conventional cell."], "structure": {"cell": {"a": 7.515, "b": 4.746, "c": 9.85, "beta": 108.06}, "sites": [["Rb", "2e", 0.1838, 0.25, 0.4003], ["Rb", "2e", 0.2169, 0.25, 0.9576], ["Cd", "2e", 0.5517, 0.25, 0.7544], ["Sb", "2e", 0.6515, 0.25, 0.2905], ["H", "2e", 0.8123, 0.25, 0.8276]], "relaxed_in": "r²SCAN+rVV10", "starting_structure": "a calculated one from the Alexandria database"}, "values": {"band_gap_eV": 2.07, "gap_type": "indirect", "valence_top_at": "near k = (0.5, 0.35, 0)", "conduction_bottom_at": "zone-boundary point k = (0.5, 0, 0)", "least_direct_gap_eV": 2.2, "least_direct_gap_at": "near k = (0.34, 0, −0.28)", "band_gap_with_spin_orbit_eV": 2.06, "gap_type_with_spin_orbit": "indirect, but nearly direct", "least_direct_gap_with_spin_orbit_eV": 2.09}, "ground_state": {"method": "r²SCAN+rVV10", "program": "dft", "energy_above_hull_meV_per_atom": 14, "band_gap_eV": 1.7, "band_gap_with_spin_orbit_eV": 1.69, "magnetic_order": "none"}, "run_times": {"this_property": ["HSE06 single point with band energies, 2 runs (10 atoms): 15 s (12 k-points, bands at 3 k-points) and 36 s (45 k-points, bands at 13 k-points) on 16 vCPUs (Intel Xeon).", "HSE06+SOC single point with band energies (10 atoms, 12 k-points, bands at 3 k-points): 58 s on 16 vCPUs (AMD EPYC).", "Together these used 29 vCPU-minutes."]}}